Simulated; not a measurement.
{"formula": "CoSeO3·H2O", "space_group": "P2_1/c", "property": "altermagnetism and spin splitting", "method": {"name": "r²SCAN+U+rVV10 (U = 2.3 eV on Co)", "program": "dft", "known_error": "Its classing of a given order agreed with a second analysis for all 137 antiferromagnets in our tests, so it is as sure as the calculated order and structure."}, "notes": ["These values belong to the calculated collinear order, which may well not be the real one, and another order would have others.", "The remaining notes are on the crystal's structure and ground state.", "In our tests on oxides, the gap in r²SCAN with a U missed measured ones by 0.5 eV on average, and was about as often too wide as too narrow.", "r²SCAN+U+rVV10 can choose the wrong magnetic order, or give one to a crystal that really has none."], "caution": "Some of these results are doubtful; see the notes after them.", "values": {"is_altermagnet": false, "largest_spin_moment_within_a_sphere_μB": 2.6, "best_other_order_less_best_altermagnet_meV_per_magnetic_atom": -0.1}, "structure": {"cell": {"a": 4.77, "b": 12.782, "c": 7.307, "beta": 129.36}, "sites": [["Co", "4e", 0.2038, 0.2318, 0.3835], ["H", "4e", 0.2611, 0.6104, 0.9577], ["H", "4e", 0.4477, 0.6277, 0.2238], ["Se", "4e", 0.3801, 0.5979, 0.6141], ["O", "4e", 0.047, 0.6295, 0.6205], ["O", "4e", 0.2556, 0.1737, 0.6633], ["O", "4e", 0.2988, 0.674, 0.3864], ["O", "4e", 0.5026, 0.1113, 0.3845]], "relaxed_in": "r²SCAN+U+rVV10 (U = 2.3 eV on Co)", "starting_structure": "a calculated one from the Materials Project"}, "ground_state": {"method": "r²SCAN+U+rVV10", "program": "dft", "energy_above_hull_meV_per_atom": 8, "magnetic_order": "antiferromagnetic"}, "notes_on_the_results": {"notes": ["In the calculated order, spins are opposed in all of the Co–Co pairs at 3.68 Å and in all at 3.77 Å. The real crystal's pattern can be another.", "It isn't an altermagnet, since an inversion takes one spin's atoms to the other's, which makes the two spins' bands the same at every k-point. Of the orders that were searched, the best altermagnet lies within 0.5 meV per Co of it, which is too close to rank. That compares the best order of each sort on the structure and k-points of the search's rougher runs, and so leaves out what each gains by relaxing. The two oppose about the same shares of the near pairs of spins, so a list of orders by those shares may show them as one."]}}